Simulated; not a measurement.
{"formula": "Y2V2O7", "space_group": "Fd-3m", "property": "electric field gradients and quadrupole couplings", "method": {"name": "r²SCAN+U (U = 1 eV on V)", "program": "dft", "known_error": "In our tests on 74 crystals, none a known magnet or with a U, 83 quadrupole couplings lay typically 10% from the measured ones, but small ones can be far off, and in four salts with nearly degenerate d orbitals Fe's Mössbauer splittings were mostly 1.6 to 3 times too large."}, "notes": ["The gradients are for atoms at rest. Vzz is the tensor's principal value of largest size. A coupling is the size of eQVzz/h, for the isotope's tabulated quadrupole moment Q (Stone, IAEA, INDC(NDS)-0833, 2021). A site's number counts its element's sites in the structure's order.", "The gradients are those of the magnetic state, whose order, uneven filling of the orbitals or slight distortion can give a site a gradient or an asymmetry that the structure's symmetry forbids. Where it makes a site's atoms differ, the largest is given. An NQR line leaves out the hyperfine field of that order, which would split it.", "The remaining notes are on the crystal's structure and ground state.", "r²SCAN+U can choose the wrong magnetic order, or give one to a crystal that really has none.", "A U can give moments to a compound with one d electron that really has none, as it does the metal SrVO₃, and VO₂, whose ions really pair."], "caution": "The crystal's structure or ground state is in some doubt; see the notes after the results.", "values": {"sites": {"Y": {"Vzz_1e21_V_per_m2": -13.9, "asymmetry": 0.0}, "V": {"Vzz_1e21_V_per_m2": -7.42, "asymmetry": 0.0, "Vzz_axis": "along ⟨111⟩", "isotope": "51V", "quadrupole_coupling_size_MHz": 9.33, "highest_NQR_line_MHz": 2.0}, "O1": {"Vzz_1e21_V_per_m2": 0.0}, "O2": {"Vzz_1e21_V_per_m2": 2.22, "asymmetry": 0.13, "isotope": "17O", "quadrupole_coupling_size_MHz": 1.37, "highest_NQR_line_MHz": 0.411}}}, "structure": {"origin_choice": 2, "cell": {"a": 10.002}, "sites": [["Y", "16c", 0, 0, 0], ["V", "16d", 0.5, 0.5, 0.5], ["O", "8a", 0.125, 0.125, 0.125], ["O", "48f", 0.4201, 0.125, 0.125]], "relaxed_in": "r²SCAN+U (U = 1 eV on V)", "starting_structure": "a calculated one from the Materials Project"}, "ground_state": {"method": "r²SCAN+U", "program": "dft", "energy_above_hull_meV_per_atom": 40, "magnetic_order": "ferromagnetic"}, "notes_on_the_results": {"notes": ["By Löwdin's projections, V's d orbitals hold 3.09 electrons, and dxy + dx²−y² − (dxz + dyz)/2 − dz² is −0.61, with z along the axis of Vzz. These counts move charge from anions to cations, so they compare only between sites with like neighbours, and to about 0.03 electron. A positive imbalance makes Vzz more positive, but uneven p orbitals, which aren't counted, often outweigh it.", "The remaining notes are on the crystal's structure and ground state.", "Learned potentials relaxed some other structures of this formula and put them higher, and DFT didn't calculate them, so one may still be lower.", "The electrons with a U may settle in several states, and this is the lowest that a search found in this cell."]}, "run_times": {"this_property": ["r²SCAN+U single point with electric field gradients (22 atoms, 6×6×6 k-mesh, spin-polarised): 34 s on 4 vCPUs (AMD EPYC).", "r²SCAN+U single point (22 atoms, 6×6×6 k-mesh, spin-polarised): 24 s on 4 vCPUs (AMD EPYC).", "Together these used 3.9 vCPU-minutes."]}}